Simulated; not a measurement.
{"formula": "BaBe2Cl6", "space_group": "C2/c", "property": "band gap", "method": {"name": "HSE06, without phonons or spin–orbit coupling, but for the values that name the coupling", "program": "dft"}, "notes": ["HSE06's band edges were sought on its k-mesh, at points where the ground state's bands lie at or near their edges, and where its own levels pointed to a narrower gap. So a place that symmetry doesn't fix is usually taken from those bands, and is only rough.", "Coordinates of k are in the reciprocal axes of the conventional cell."], "values": {"band_gap_eV": 6.23, "gap_type": "indirect", "valence_top_at": "Γ", "conduction_bottom_at": "near k = (0.05, 0, −0.26)", "least_direct_gap_eV": 6.31, "least_direct_gap_at": "near k = (0.06, 0.02, 0.15)", "band_gap_with_spin_orbit_eV": 6.23}, "structure": {"cell": {"a": 12.07, "b": 13.256, "c": 5.733, "beta": 97.68}, "sites": [["Ba", "4e", 0, 0.1372, 0.25], ["Be", "8f", 0.1964, 0.4301, 0.2304], ["Cl", "8f", 0.132, 0.0814, 0.75], ["Cl", "8f", 0.1254, 0.3103, 0.0728], ["Cl", "8f", 0.1532, 0.4371, 0.5621]], "relaxed_in": "r²SCAN+rVV10", "starting_structure": "a calculated one from the Alexandria database"}, "ground_state": {"method": "r²SCAN+rVV10", "program": "dft", "energy_above_hull_meV_per_atom": 68, "band_gap_eV": 5.34, "magnetic_order": "none"}, "notes_on_the_results": {"notes": ["At their nearest, the two edges' k-points lie 0.28 Å⁻¹ apart.", "Spin–orbit coupling doesn't change the gap in r²SCAN on this structure, and so is taken not to change HSE06's."], "on_the_method": {"known_error": "In our tests on 19 halides to which it gave over 6 eV, HSE06 was 2 eV narrower than the measured gap on average."}}, "run_times": {"this_property": ["HSE06 single point with band energies (18 atoms, 16 k-points, bands at 2 k-points): 26 s on 16 vCPUs (Intel Xeon).", "r²SCAN single point (18 atoms, 24 k-points): 17 s on 4 vCPUs (Intel Xeon).", "r²SCAN single point (18 atoms, 90 k-points): 14 s on 16 vCPUs (Intel Xeon).", "r²SCAN single point with band energies, 3 runs (18 atoms, 24 k-points): from 9 s (bands at 29 k-points) to 34 s (bands at 79 k-points) on 16 vCPUs (Intel Xeon), summing to 53 s.", "r²SCAN+SOC single point with band energies (18 atoms, 24 k-points, with a search for the band edges over many further k-points): 25 s on 16 vCPUs (Intel Xeon).", "Together these used 33 vCPU-minutes.", "Of these, the runs added for a study of the band edges with spin–orbit coupling (methods run: r²SCAN, r²SCAN+SOC) used 26 vCPU-minutes.", "A calculation may also rest on runs that weren't added for it."]}}